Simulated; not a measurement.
{"formula": "Mn3B", "space_group": "Cmcm", "property": "altermagnetism and spin splitting", "method": {"name": "r²SCAN", "program": "dft", "known_error": "Its classing of a given order agreed with a second analysis for all 137 antiferromagnets in our tests, so it is as sure as the calculated order and structure."}, "notes": ["The remaining notes are on the crystal's structure and ground state.", "r²SCAN can give a metal moments that are too large, or that the real one lacks, and can choose the wrong order."], "caution": "The crystal's structure or ground state is in some doubt; see the notes after the results.", "values": {"is_altermagnet": false, "largest_spin_moment_within_a_sphere_μB": 2.94}, "structure": {"cell": {"a": 2.998, "b": 8.318, "c": 6.904}, "sites": [["Mn", "4c", 0, 0.0691, 0.25], ["Mn", "8f", 0, 0.3597, 0.0588], ["B", "4c", 0, 0.7635, 0.25]], "relaxed_in": "r²SCAN", "starting_structure": "a calculated one from the Alexandria database"}, "ground_state": {"method": "r²SCAN", "program": "dft", "energy_above_hull_meV_per_atom": 18, "magnetic_order": "antiferromagnetic"}, "notes_on_the_results": {"notes": ["In the calculated order, spins are opposed in all of the Mn2–Mn2 pairs at 2.47 Å and in half at 2.50 Å. An element's sites are numbered as they come in the structure. The real crystal's pattern can be another.", "It isn't an altermagnet, since a translation takes one spin's atoms to the other's, which makes the two spins' bands the same at every k-point. None of the orders that were searched is one.", "The remaining notes are on the crystal's structure and ground state.", "In its magnetic order, a distortion shifts atoms by up to 0.08 Å, which is averaged out in the structure that is given."]}}